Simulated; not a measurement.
{"formula": "SrAu3In3", "space_group": "Pmmn", "property": "thermal expansion", "method": {"name": "the quasi-harmonic approximation to first order (Grüneisen's relation), by finite displacements in r²SCAN", "program": "The DFT code for the forces and stresses, with our own scripts for the phonons and their sums", "known_error": "In our test of r²SCAN on 24 metals, mostly elements, the mean coefficient near 300 K was typically 10% from the measured one, and nine in ten were within 27%, while along an axis r²SCAN and PBEsol differed by up to 7 × 10⁻⁶/K in seven metals, and by 17 in a layered one."}, "notes": ["The phonons are frozen waves at 4 special wavevectors, in supercells of up to 28 atoms, with the crystal pulled and pushed by up to 0.8%.", "The modes and the stiffness are kept as at 0 K, so above 300 K a real crystal's coefficient usually rises further than these do.", "The full quasi-harmonic approximation, which lets the crystal soften as it swells, is no surer than the first order. Here the full approximation takes each frequency as a straight line in the strain. In our test on seven cubic crystals, a fifth to a third of its rise over the first-order value came from that simplification.", "In our test, a finer set of wavevectors typically moved the Grüneisen parameter of a group of modes by under 0.1, but by up to 0.4, and its mean frequency by up to 6%.", "The listed modes are at the volume of 0 K, and their Grüneisen parameters are for pressure from all sides. A single mode's is less sure than a group's, above all at a low frequency.", "In a metal the axes are much less sure than their mean.", "Left out are defects, melting and other changes of phase, and any anharmonicity beyond the modes' shift with strain.", "A mean coefficient is over the directions, and at one temperature unless a range is named. The bulk moduli are Reuss's bound. Those at 0 and 300 K are the static lattice's at those temperatures' volumes, so they have only the softening that comes from swelling. The modes are grouped by frequency, and their Grüneisen parameters are weighted by heat capacity. Those, the thermal pressures and any compliances are at the volume of 0 K with zero-point motion, and the mean coefficient is the thermal pressure over three times the modulus there.", "Wavevectors q are in the reciprocal axes of the conventional cell.", "The values leave out spin–orbit coupling."], "caution": "Some of these results are doubtful; see the notes after them.", "structure": {"origin_choice": 2, "cell": {"a": 4.571, "b": 7.834, "c": 9.17}, "sites": [["Sr", "2a", 0.25, 0.25, 0.2276], ["Au", "2b", 0.25, 0.75, 0.4515], ["Au", "4e", 0.25, 0.0207, 0.9101], ["In", "2b", 0.25, 0.75, 0.131], ["In", "4e", 0.25, 0.0528, 0.6146]], "relaxed_in": "r²SCAN", "starting_structure": "a calculated one from the Materials Project"}, "values": {"mean_linear_expansion_at_300_K_1e-6_per_K": 18.2, "expansion_by_axis_at_300_K_1e-6_per_K": {"a": 22, "b": 21, "c": 11.9}, "thermal_pressure_by_axis_at_300_K_MPa_per_K": {"a": 4.2, "b": 3.8, "c": 3.6}, "compliances_at_0_K_per_TPa": {"S11": 13.5, "S22": 20.0, "S33": 11.9, "S12": -7.59, "S13": -1.99, "S23": -6.1}, "mean_linear_expansion_by_temperature_1e-6_per_K": {"100 K": 15.8, "200 K": 17.7, "300 K": 18.2, "400 K": 18.3, "500 K": 18.4, "700 K": 18.5, "1000 K": null, "1300 K": null}, "mean_linear_expansion_from_300_to_1000_K_1e-6_per_K": null, "fully_quasi_harmonic_expansion_at_300_K_1e-6_per_K": 21, "mean_gruneisen_parameter_at_300_K": 2.22, "mean_frequency_by_third_of_the_modes_cm-1": {"lowest": 46, "middle": 87, "highest": 133}, "gruneisen_parameter_by_third_of_the_modes": {"lowest": 1.8, "middle": 2.6, "highest": 2.3}, "part_of_mean_expansion_by_third_of_the_modes_1e-6_per_K": {"lowest": 4.9, "middle": 7.1, "highest": 6.2}, "thermal_pressure_at_300_K_MPa_per_K": 3.9, "zero_point_swelling_percent_of_volume": 0.37, "volume_at_300_K_Å3_per_atom": 23.86, "density_at_300_K_g_per_cm3": 10.17, "static_bulk_modulus_GPa": 72, "bulk_modulus_at_0_K_GPa": 71, "bulk_modulus_at_300_K_GPa": 66, "heat_capacity_at_constant_pressure_at_300_K_J_per_K_mol_atoms": 25.6, "specific_heat_at_300_K_J_per_g_K": 0.175, "electrons_part_of_heat_capacity_J_per_K_mol_atoms": 0.2, "calculated_wavevectors": [{"at": "q = (0, 0, 1/2)", "percent_of_zone": 25.0, "modes_as_cm-1_and_gruneisen_parameter": [[21, 0.7], [22, 1.3], [23, 1.0], [23, 0.9], [42, 3.4], [43, 0.7], [44, 1.4], [45, 2.3], [47, 1.3], [49, 2.3], [50, 1.6], [56, 3.0], [61, 2.3], [65, 3.1], [67, 2.5], [73, 2.3], [82, 2.3], [82, 2.8], [86, 2.3], [87, 2.7], [88, 2.5], [90, 2.5], [90, 2.5], [90, 2.4], [96, 3.3], [100, 3.0], [101, 2.9], [102, 2.6], [104, 2.5], [112, 2.3], [114, 2.8], [116, 2.0], [117, 3.0], [132, 2.3], [133, 2.7], [140, 2.2], [142, 2.5], [142, 2.0], [146, 1.9], [148, 2.2], [153, 2.2], [154, 2.1]]}, {"at": "q = (0, 1/2, 1/2)", "percent_of_zone": 25.0, "modes_as_cm-1_and_gruneisen_parameter": [[30, 0.9], [30, 0.9], [34, 2.7], [34, 2.7], [37, 2.2], [37, 2.2], [40, 1.4], [40, 1.4], [48, 1.8], [48, 1.8], [54, 2.1], [54, 2.1], [70, 2.3], [70, 2.3], [73, 3.1], [73, 3.1], [77, 2.5], [77, 2.5], [83, 2.5], [83, 2.5], [87, 2.5], [87, 2.5], [90, 2.4], [90, 2.4], [97, 2.5], [97, 2.5], [104, 2.6], [104, 2.6], [107, 2.5], [107, 2.5], [115, 2.8], [115, 2.8], [115, 2.7], [115, 2.7], [140, 2.2], [140, 2.2], [142, 2.2], [142, 2.2], [146, 2.0], [146, 2.0], [154, 2.2], [154, 2.2]]}, {"at": "q = (1/2, 0, 1/2)", "percent_of_zone": 25.0, "modes_as_cm-1_and_gruneisen_parameter": [[36, 2.4], [36, 2.4], [38, -0.6], [38, -0.6], [45, 2.3], [45, 2.3], [46, 1.9], [46, 1.9], [50, 1.8], [50, 1.8], [54, 1.2], [54, 1.2], [68, 2.5], [68, 2.5], [71, 2.8], [71, 2.8], [76, 2.2], [76, 2.2], [83, 2.5], [83, 2.5], [85, 3.0], [85, 3.0], [97, 2.5], [97, 2.5], [98, 2.7], [98, 2.7], [101, 2.9], [101, 2.9], [111, 2.5], [111, 2.5], [112, 2.4], [112, 2.4], [121, 2.2], [121, 2.2], [137, 2.3], [137, 2.3], [150, 2.3], [150, 2.3], [153, 2.2], [153, 2.2], [153, 2.0], [153, 2.0]]}, {"at": "q = (1/2, 1/2, 1/2)", "percent_of_zone": 25.0, "modes_as_cm-1_and_gruneisen_parameter": [[33, 1.9], [33, 1.9], [40, 1.4], [40, 1.4], [43, 1.9], [43, 1.9], [45, 1.4], [45, 1.4], [51, 1.6], [51, 1.6], [56, 1.5], [56, 1.5], [64, 2.6], [64, 2.6], [76, 3.0], [76, 3.0], [76, 2.5], [76, 2.5], [81, 2.5], [81, 2.5], [86, 2.7], [86, 2.7], [88, 2.2], [88, 2.2], [96, 2.8], [96, 2.8], [109, 2.5], [109, 2.5], [111, 2.8], [111, 2.8], [114, 2.6], [114, 2.6], [125, 2.1], [125, 2.1], [126, 2.5], [126, 2.5], [147, 2.0], [147, 2.0], [150, 2.0], [150, 2.0], [158, 2.4], [158, 2.4]]}]}, "ground_state": {"method": "r²SCAN", "program": "dft", "energy_above_hull_meV_per_atom": 0, "magnetic_order": "none"}, "notes_on_the_results": {"notes": ["The wavevectors were chosen by the learned potentials PET-OMAD and PET-MAD, which give 20.3 and 17.0 × 10⁻⁶/K for the mean coefficient at 300 K, on structures that the potentials relaxed and DFT didn't. In our tests such a set typically missed a denser one's mean coefficient by 1%, and one time in ten by 4%, and an axis by three times as much.", "By 1000 K its length along an axis has changed by over 1.7%, beyond which this first-order theory isn't trusted. At face value, and if the crystal stays solid, its mean coefficients in 10⁻⁶/K are 18.5 at 1000 K, 18.6 at 1300 K and an average of 18.4 from 300 to 1000 K, none of which is counted as a result.", "Modes with a negative Grüneisen parameter cancel under 1% of what the rest adds to the mean coefficient.", "In DFT the crystal has no imaginary mode at the wavevectors that were calculated for these numbers, near the volume that zero-point motion gives it. The electrons are smeared by 0.25 eV, which can hide an instability that comes from states near the Fermi level. The crystal is stable throughout the zone in the learned potentials PET-OMAD, PET-MAD and PET-OMat, on structures that the potentials relaxed and DFT didn't.", "A separate calculation of its harmonic spectrum, by frozen waves, found no imaginary mode at its own wavevectors."]}, "run_times": {"this_property": ["The learned potential PET-OMAD, relaxation, and quasi-harmonic phonons in supercells (14-atom unit cell): 1.9 min on 4 vCPUs (AMD EPYC).", "The learned potential PET-MAD, relaxation, and quasi-harmonic phonons in supercells (14-atom unit cell): 2.2 min on 4 vCPUs (AMD EPYC).", "The learned potential PET-OMat, relaxation, and quasi-harmonic phonons in supercells (14-atom unit cell): 1.9 min on 4 vCPUs (AMD EPYC).", "r²SCAN single point, 30 runs (14 atoms, 108 k-points): 43 to 62 s each on 4 vCPUs (Intel Xeon), summing to 26 min.", "r²SCAN single point, 162 runs (28 atoms): from 31 s (48 k-points) to 3.3 min (4×4×4 k-mesh) on 16 vCPUs, summing to 3.7 h.", "Together these used 61 vCPU-hours."]}}